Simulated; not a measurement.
{"formula": "SrZnF4", "space_group": "Cmc2_1", "property": "spontaneous polarisation and its reversal", "method": {"name": "r²SCAN, by the Berry phase along a path from a relaxed non-polar structure, at 0 K", "program": "The DFT code, with our own scripts for that structure, the path, the branch and the barrier", "known_error": "In our tests on 22 ferroelectric phases, the polarisation at 0 K was typically 28% from the one measured at finite temperature and usually too high, by half or more in all five with barriers under 5 meV per atom. At worst it was 6.6 times the measured one in SrBi₂Ta₂O₉ and 3.5 times in Sn₂P₂S₆, or 1.9 and 2.3 times other published values, which we took up only after seeing those misses. No measurement tests the barrier or the field."}, "notes": ["The polarisation is the change from the reference, a non-polar structure halfway to the reversed crystal, on the one branch that the Berry phase follows over 7 points of a path from there to the crystal, which are interpolated and not relaxed. It is the charge that this route carries, and one that moves other atoms, or turns whole molecules, can give another size or the opposite sign.", "The reference was relaxed with its symmetry held, and is given with its own axes, origin and order of sites.", "The shifts of the crystal's sites run from the reference to the crystal, and are measured from the mean of the F atoms.", "The reference is the top of the path. Another route could be easier.", "The ideal field comes from the path's steepest slope of the energy against the polarisation, with the whole crystal turning over at once. Real crystals switch at far lower fields, by moving the walls between domains, if they don't break down first.", "Of four far references that were found, DFT was given only the two that a learned potential, PET-OMat, chose after relaxing each itself. No value here is the potential's.", "References were sought only in the crystal's primitive cell. An antipolar order that needs a larger cell wasn't tried, and could lie far lower, even below the crystal.", "The remaining notes are on the crystal's structure and ground state.", "The gap of a halide in r²SCAN is typically 25 to 35% too narrow, by our tests."], "caution": "Some of these results are doubtful; see the notes after them.", "values": {"spontaneous_polarisation_μC_per_cm2": 10.2, "switching_barrier_upper_bound_meV_per_atom": 31.6, "polar_well_depth_upper_bound_meV_per_atom": 31.6, "ideal_switching_field_upper_bound_MV_per_cm": 55.6, "its_components_along_the_axes_μC_per_cm2": {"c": 10.2}, "quanta_between_branches_μC_per_cm2": {"c": 54.9}, "shifts_along_the_polarisation_Å": {"Sr": -0.01, "Zn": 0.28, "F1": 0.44, "F2": 0.06, "F3": 0.05, "F4": -0.55}, "reference_band_gap_eV": 5.02, "reference_energy_above_the_crystal_meV_per_atom": 31.6, "reference_structure": {"space_group": "Cmcm", "cell": {"a": 4.044, "b": 14.729, "c": 5.45}, "sites": [["Sr", "4c", 0, 0.1617, 0.25], ["Zn", "4c", 0, 0.4114, 0.25], ["F", "4c", 0, 0.5406, 0.25], ["F", "4c", 0, 0.908, 0.25], ["F", "8f", 0, 0.3107, 0.009]]}}, "structure": {"cell": {"a": 4.013, "b": 14.542, "c": 5.621}, "sites": [["Sr", "4a", 0, 0.1598, 0], ["Zn", "4a", 0, 0.415, 0.0525], ["F", "4a", 0, 0.0856, 0.5807], ["F", "4a", 0, 0.2966, 0.2541], ["F", "4a", 0, 0.3338, 0.7694], ["F", "4a", 0, 0.4624, 0.4048]], "relaxed_in": "r²SCAN", "starting_structure": "a calculated one from the Alexandria database"}, "ground_state": {"method": "r²SCAN", "program": "dft", "energy_above_hull_meV_per_atom": 15, "magnetic_order": "none"}, "notes_on_the_results": {"notes": ["The path has a gap at every point that was calculated.", "Another reference, in space group Cmcm, lies 44.2 meV per atom above the crystal. Its unrelaxed path's barrier is 44.2 meV per atom. By that route the polarisation would be 17.3 μC/cm² along −c, since other atoms end in other places, and so more or less charge is carried across the crystal.", "The search went on to far references, which take a large shear, or a shift of over 1.2 Å for some atom or 0.56 Å as a root mean square. Their paths' values are printed only for comparison, since a real crystal may well not switch by so long a route.", "A far one, in space group P-1, lies 164 meV per atom above the crystal. Its unrelaxed path's barrier is 239 meV per atom, and it carries 44.7 μC/cm².", "A far one, in space group C2/m, lies 110 meV per atom above the crystal. Its unrelaxed path's barrier is 246 meV per atom, and it carries 10.2 μC/cm²."]}, "run_times": {"this_property": ["r²SCAN relaxation, 2 runs (12 atoms, 60 k-points): 15 s (7 steps) and 19 s (8 steps) on 4 vCPUs (AMD EPYC).", "r²SCAN relaxation, 4 runs (12 atoms): from 8 s (63 k-points, 4 steps) to 18 s (60 k-points, 14 steps) on 16 vCPUs (AMD EPYC), summing to 48 s.", "r²SCAN single point, 4 runs: from 12 s (6 atoms, 480 k-points) to 16 s (12 atoms, 240 k-points) on 4 vCPUs (AMD EPYC), summing to 60 s.", "r²SCAN single point (12 atoms, 240 k-points): 11 s on 16 vCPUs (AMD EPYC).", "r²SCAN single point with band energies, 7 runs: from 8 s (6 atoms, 144 k-points, bands at 12 k-points) to 17 s (12 atoms, 72 k-points, bands at 45 k-points) on 4 vCPUs (AMD EPYC), summing to 92 s.", "r²SCAN single point with band energies (12 atoms, 72 k-points, bands at 214 k-points): 10 s on 16 vCPUs (AMD EPYC).", "r²SCAN single point with Berry-phase polarisation, 14 runs (12 atoms): from 15 s (180 k-points) to 25 s (320 k-points) on 4 vCPUs (AMD EPYC), summing to 4.5 min.", "r²SCAN single point with Berry-phase polarisation, 19 runs (12 atoms): from 8 s (180 k-points) to 20 s (320 k-points) on 16 vCPUs (AMD EPYC), summing to 4.3 min.", "The learned potential PET-OMat, screening of polarisation-switching paths (12 atoms, 4 paths): 22 s on 4 vCPUs (Intel Xeon).", "Together these used 2.0 vCPU-hours."]}}